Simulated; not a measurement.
{"guest": "Ge", "face": "CoSi₂(110)", "about": "Ge in place of Si, from the face inwards. That bears on whether it gathers at the face of a growing film of CoSi2, or is buried in it. The face was cut from the crystal with a = 5.35 Å, with Co and Si outermost.", "method": "Plane-wave PAW DFT in VASP 6.6.1, with its usual datasets at 450 eV. rev-vdW-DF2 made the structures, from the proposals of the learned potential PET-MAD. RPBE, BEEF-vdW and r²SCAN+rVV10 are single points on those, with all lengths scaled to each one's own lattice. The face is an ideal one, in a small cell with no other defect, and energies are electronic unless they say otherwise. The slab is Co24Si48, 9.5 Å thick with its lowest 24 atoms held, in a cell of 0.81 nm² by 23 Å. Its k-mesh is 2×2 shifted for structures and 4×4 shifted for energies, which are extrapolated from a Gaussian smearing of 0.2 eV, and have a dipole correction. The slab's runs have no spin, and each state was tested for a magnet from one start in rev-vdW-DF2. Against rev-vdW-DF2's, lengths are +0.7% in RPBE, +0.2% in BEEF-vdW, -0.7% in r²SCAN+rVV10. The guest is counted from solid Ge, and the atom that it replaces from solid Si, which needn't be in equilibrium with this compound.", "search": "One Si atom was replaced in each of 3 of its planes. At each site, PET-MAD relaxed 32 starts up to 1.5 Å off the site, and DFT the lowest one or two that stayed within 2.4 Å of it and left the other atoms on theirs. Any structure in which whole planes of the film had slid was set aside, even if lower, since these values are for the unfaulted film. The guest may be lower between the atoms, on top of the face, or where a neighbour has filled the site, none of which is sought here, and nor is any barrier.", "known_errors": ["Our check against measurements, mostly quoted ones, had only lone atoms in pure metals, with no halogen and only two on a lattice site. It added the interstitials' zero-point energies. For the deepest H's energy against the enthalpy of solution in the bulk, in 14 cases (H), rev-vdW-DF2 was off by a mean 0.11 eV (24% of their mean size), and by 21% in the changes between them, which met our mark. The first figure is 42% in RPBE, 52% in BEEF-vdW and 23% in r²SCAN+rVV10. For the face's state against the deepest, beside the enthalpy of segregation, in 15 cases (C, S, Si and H), rev-vdW-DF2 was off by a mean 0.29 eV (23% of their mean size), and by 56% in the changes between them, which missed our mark. The first figure is 25% in RPBE, 25% in BEEF-vdW and 30% in r²SCAN+rVV10. Those on a lattice site were off by 0.70 eV (50%) and 0.75 eV (79%), against measurements that we had marked beforehand as weak.", "In random samples, the differences between a case's states and tops moved by a mean 0.01 eV (1% of their mean size) and at most 0.10 eV, in 174 cases, with two more k-points each way in rev-vdW-DF2. Lone atoms' formation energies then moved by a mean 0.01 eV (1% of their mean size) and at most 0.14 eV, in 171 cases. The Bader charges' grid wasn't tested.", "Our DFT code, a second code with its own datasets, differed on the energies between states and tops by a mean 0.02 eV (1% of their mean size) and at most 0.14 eV, in 122 cases, and in r²SCAN+rVV10 by a mean 0.02 eV (1% of their mean size) and at most 0.15 eV, in 122 cases. It didn't repeat the formation energies.", "On lattice sites, a larger slab moved those differences in rev-vdW-DF2 by a mean 0.11 eV (13% of their mean size) and at most 0.53 eV, in 18 cases, and the formation energies by a mean 0.09 eV (5% of their mean size) and at most 0.59 eV, in 20 cases.", "Between the atoms, a larger slab moved those differences in rev-vdW-DF2 by a mean 0.08 eV (4% of their mean size) and at most 0.37 eV, in 9 cases, and the formation energies by a mean 0.05 eV (4% of their mean size) and at most 0.20 eV, in 9 cases.", "With three times the starts, on the same potential, 1 of 119 states and 1 of 15 tops were new or over 0.05 eV lower."], "sites": [{"site_under_the_outermost_atoms_Å": 0.0, "the_guest_lies": "in the site", "formation_energy_eV": {"rev-vdW-DF2": 0.05, "RPBE": 0.07, "BEEF-vdW": 0.03, "r²SCAN+rVV10": 0.12, "range": "0.09 eV, of values near zero", "signs": "too near zero to tell"}, "energy_over_that_at_3.8_Å_eV": {"rev-vdW-DF2": -0.65, "RPBE": -0.65, "BEEF-vdW": -0.71, "r²SCAN+rVV10": -0.6, "range": "0.11 eV, 17% of their mean size", "signs": "agree"}, "in_rev-vdW-DF2": {"move_off_the_site_Å": 0.29, "height_over_the_clean_face's_outermost_atoms_Å": 0.22, "nearest_neighbours_Å": {"Co": [2.42, 2.42, 2.5], "Si": [2.57, 2.81, 2.81, 2.81]}, "bader_charge_e": 0.11, "largest_move_of_a_film_atom_Å": 0.03, "it_and_its_neighbours_Å": "Ge 0.00 0.00 0.22; Co 2.41 0.10 0.00; Co -0.71 2.30 0.00; Co -0.70 -1.00 -1.96; Si -1.48 -2.09 -0.05; Si 1.61 -0.97 -1.86; Si -1.45 1.19 -1.86; Si 1.61 2.28 -0.07"}}, {"site_under_the_outermost_atoms_Å": 1.9, "the_guest_lies": "in the site", "formation_energy_eV": {"rev-vdW-DF2": 0.69, "RPBE": 0.73, "BEEF-vdW": 0.73, "r²SCAN+rVV10": 0.74, "range": "0.05 eV, 7% of their mean size", "signs": "agree"}, "energy_over_that_at_3.8_Å_eV": {"rev-vdW-DF2": 0.0, "RPBE": 0.0, "BEEF-vdW": -0.01, "r²SCAN+rVV10": 0.02, "range": "0.03 eV, of values near zero", "signs": "too near zero to tell"}, "in_rev-vdW-DF2": {"move_off_the_site_Å": 0.02, "height_over_the_clean_face's_outermost_atoms_Å": -1.85, "nearest_neighbours_Å": {"Co": [2.34, 2.36, 2.36, 2.38], "Si": [2.67, 2.67, 2.67, 2.72, 2.74, 2.74]}, "bader_charge_e": 0.23, "largest_move_of_a_film_atom_Å": 0.07, "it_and_its_neighbours_Å": "Ge 0.00 0.00 -1.85; Co -0.78 -1.10 0.06; Co 2.36 0.01 -1.94; Co -0.78 2.23 -1.94; Co -0.78 -1.10 -3.81; Si -1.54 -2.18 -1.85; Si -1.54 1.15 0.01; Si 1.59 -1.07 0.01; Si 1.57 2.22 -1.87; Si 1.56 -1.09 -3.82; Si -1.55 1.11 -3.82"}}, {"site_under_the_outermost_atoms_Å": 3.8, "the_guest_lies": "in the site", "formation_energy_eV": {"rev-vdW-DF2": 0.69, "RPBE": 0.72, "BEEF-vdW": 0.74, "r²SCAN+rVV10": 0.72, "range": "0.05 eV, 7% of their mean size", "signs": "agree"}, "in_rev-vdW-DF2": {"move_off_the_site_Å": 0.03, "height_over_the_clean_face's_outermost_atoms_Å": -3.77, "nearest_neighbours_Å": {"Co": [2.35, 2.35, 2.35, 2.36], "Si": [2.69, 2.7, 2.71, 2.71, 2.73, 2.73]}, "bader_charge_e": 0.22, "largest_move_of_a_film_atom_Å": 0.08, "it_and_its_neighbours_Å": "Ge 0.00 0.00 -3.77; Co 2.35 0.00 -3.78; Co -0.78 2.22 -3.78; Co -0.78 -1.10 -5.70; Co -0.78 -1.11 -1.85; Si -1.55 -2.20 -3.78; Si 1.56 2.20 -3.80; Si -1.55 1.11 -5.70; Si 1.56 -1.09 -5.70; Si 1.58 -1.09 -1.83; Si -1.55 1.13 -1.83"}}], "run_times": ["rev-vdW-DF2 single points on a crystal at several volumes in VASP, 3 runs (2 to 3 atoms): 390 to 756 s each on 16 vCPUs (AMD EPYC).", "RPBE single points on a crystal at several volumes in VASP, 3 runs (2 to 3 atoms): 23 to 40 s each on 16 vCPUs (AMD EPYC).", "BEEF-vdW single points on a crystal at several volumes in VASP, 3 runs (2 to 3 atoms): 395 to 445 s each on 16 vCPUs (AMD EPYC).", "r²SCAN+rVV10 single points on a crystal at several volumes in VASP, 3 runs (2 to 3 atoms): 148 to 367 s each on 16 vCPUs (AMD EPYC).", "a search with the learned potential PET-MAD, 4 runs (72 atoms): 59 to 133 s each on 16 vCPUs (AMD EPYC, Intel Xeon).", "rev-vdW-DF2 relaxation of a slab in VASP, with the learned potential PET-MAD choosing the steps, 5 runs (72 atoms): 355 to 485 s each on 16 vCPUs (AMD EPYC, Intel Xeon).", "rev-vdW-DF2 single point on a slab in VASP, with Bader's charges by critic2, 4 runs (72 atoms): 534 to 675 s each on 16 vCPUs (AMD EPYC, Intel Xeon).", "RPBE, BEEF-vdW and r²SCAN+rVV10 single points on a slab in VASP, 4 runs (72 atoms): 2,186 to 3,080 s each on 16 vCPUs (AMD EPYC, Intel Xeon).", "rev-vdW-DF2 test for spin in VASP, 4 runs (72 atoms): 791 to 1,066 s each on 16 vCPUs (AMD EPYC)."]}